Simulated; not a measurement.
{"formula": "CaMg2Zn", "space_group": "Cmcm", "property": "electric field gradients and quadrupole couplings", "method": {"name": "r²SCAN", "program": "dft", "known_error": "In our tests on 74 crystals, 83 quadrupole couplings of various elements lay typically 10% from the measured ones, and within 25% four times in five, though small ones can be far off."}, "notes": ["The gradients are for atoms at rest. Vzz is the tensor's principal value of largest size. A coupling is the size of eQVzz/h, for the isotope's tabulated quadrupole moment Q (Stone, IAEA, INDC(NDS)-0833, 2021)."], "caution": "Some of these results are doubtful; see the notes after them.", "structure": {"cell": {"a": 4.239, "b": 10.995, "c": 8.296}, "sites": [["Ca", "4c", 0, 0.0558, 0.25], ["Mg", "8f", 0, 0.3495, 0.0556], ["Zn", "4c", 0, 0.767, 0.25]], "relaxed_in": "r²SCAN", "starting_structure": "a calculated one from the Open Quantum Materials Database"}, "values": {"sites": {"Ca": {"Vzz_1e21_V_per_m2": 1.54, "asymmetry": 0.46, "isotope": "43Ca", "quadrupole_coupling_size_MHz": 1.52, "highest_NQR_line_MHz": 0.318}, "Mg": {"Vzz_1e21_V_per_m2": -0.76, "asymmetry": 0.25, "isotope": "25Mg", "quadrupole_coupling_size_MHz": 3.65, "highest_NQR_line_MHz": 1.08}, "Zn": {"Vzz_1e21_V_per_m2": -1.33, "asymmetry": 0.11, "Vzz_axis": "along c", "isotope": "67Zn", "quadrupole_coupling_size_MHz": 3.91, "highest_NQR_line_MHz": 1.17}}}, "ground_state": {"method": "r²SCAN", "program": "dft", "energy_above_hull_meV_per_atom": 0, "magnetic_order": "none"}, "notes_on_the_results": {"notes": ["At Zn, a coarser mesh of k-points changes the gradient by 21%.", "At Ca and Mg, a coarser mesh of k-points may change the gradient by up to a quarter, or by 0.04 × 10²¹ V/m² where it is small."]}, "run_times": {"this_property": ["r²SCAN single point with electric field gradients, 2 runs (8 atoms): 10 s (1,024 k-points) and 14 s (2,000 k-points) on 16 vCPUs (AMD EPYC)."]}}